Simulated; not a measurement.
{"formula": "LaNiCuAl2", "space_group": "P4/nmm", "property": "plasma frequency and Fermi velocity", "method": {"name": "r²SCAN", "program": "The DFT code and BoltzTraP2 26.3.1", "known_error": "In our tests on 28 metals, its plasma frequencies missed the measured ones by 13% in the median and were mostly too high, most of all in the magnets Fe and FeSn, at 1.7 and 2.6 times the measured."}, "notes": ["BoltzTraP2 interpolated the bands from 720 irreducible k-points. The sums over the Fermi surface are at 300 K, without spin–orbit coupling. The plasma frequency is Drude's, unscreened. All electrons are taken to have one mean free path λ, which isn't calculated. Correlations that make electrons heavier are left out."], "values": {"plasma_frequency_eV": 4.3, "rms_fermi_velocity_1e5_m_per_s": 3.95, "resistivity_times_mean_free_path_1e-16_ohm_m2": 11.3, "lowest_plasma_frequency_eV": 3.01, "highest_plasma_frequency_eV": 4.81, "resistivity_times_mean_free_path_along_best_axis_1e-16_ohm_m2": 8.77, "resistivity_times_mean_free_path_along_worst_axis_1e-16_ohm_m2": 25.9}, "structure": {"origin_choice": 2, "cell": {"a": 4.277, "c": 9.939}, "sites": [["La", "2c", 0.25, 0.25, 0.2497], ["Ni", "2c", 0.25, 0.25, 0.6266], ["Cu", "2a", 0.75, 0.25, 0], ["Al", "2b", 0.75, 0.25, 0.5], ["Al", "2c", 0.25, 0.25, 0.8716]], "relaxed_in": "r²SCAN", "starting_structure": "a calculated one from the Open Quantum Materials Database"}, "ground_state": {"method": "r²SCAN", "program": "dft", "energy_above_hull_meV_per_atom": 77, "magnetic_order": "none"}, "notes_on_the_results": {"notes": ["The plasma frequency is 4.81 eV in the ab plane and 3.01 along c, with a root mean square of 4.30. On their own k-mesh, these sums have 0.82 states per eV and atom at the Fermi level.", "The resistivity times λ is 8.77 × 10⁻¹⁶ Ω m² in the ab plane and 25.9 along c, with a harmonic mean of 11.3."]}, "run_times": {"this_property": ["r²SCAN single point with band energies (10 atoms, 256 k-points, bands at 50 k-points): 15 s on 4 vCPUs (AMD EPYC).", "r²SCAN single point with band energies, 6 runs (10 atoms, 256 k-points): from 9 s (bands at 126 k-points) to 18 s (bands at 720 k-points) on 16 vCPUs (AMD EPYC), summing to 77 s.", "BoltzTraP2, band interpolation and Boltzmann transport, 4 runs (10 atoms, 8 bands): from 5 s (50 irreducible k-points) to 10 s (720 irreducible k-points) on 4 vCPUs (AMD EPYC), summing to 28 s.", "Together these used 23 vCPU-minutes."]}}